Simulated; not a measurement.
{"material": "amorphous SiO₂/largely crystalline HfO₂ with an oxide layer of 50% Ac and 50% Ce, at 3.6×10¹⁴ cations/cm²", "family": "thinner and thicker dipole layers between amorphous silica and largely crystalline hafnia", "design": {"dopant": "Ce", "codopant": "Ac", "share": 50, "cations": 4}, "added_cations_1e14_per_cm2": {"Ac": 1.81, "Ce": 1.81}, "method": "Learned potentials made this structure. NEP89 quenched the two films, and PET-MAD relaxed them, and then, with every mass set to 25 u, melted the middle of the stack at 5000 K, held it at 3200 K for 4.5 ps, cooled it to 1400 K in 9 ps and then to 100 K, and relaxed it. r²SCAN at 500 eV (PAW, Γ point, dipole correction) then relaxed it for up to 12 steps, towards 0.12 eV/Å. Atoms tagged 0 stayed where the potentials put them, and those tagged 2 moved as one body. The undoped stacks' and crystalline oxides' values were calculated beforehand in the DFT code, with the same PAW files. A threshold shift is the vacuum step of a blank, which is the same stack with a layer of HfO₂, less this stack's. The blank's layer has as many cations as this one. What HSE06 adds to the blank is taken from a blank with eight. No cell was tested for whether bonds still join the silica to the hafnia.", "check_against_measurements": "At this dose the method failed its check. With La, Al and Y, mean shifts from the blank were 0.165 V off, where predicting no shift gives 0.166, though the three came out in the measured order. From the stack with no layer, which wasn't the check's zero, they were 0.05 V off. The measured values were interpolated or scaled from other doses, and the other elements and quantities are unchecked at this one. No measured shift was compared for Ac. No measured shift was compared for Ce.", "limits": "There is no silicon channel, gate metal or fixed charge, and the layer was put at the interface by hand. The potentials have no explicit long-range electrostatics. PET-MAD's energies favour large dipoles more than r²SCAN's do, so it probably exaggerates differences between layers. The slab's free faces can set its gap. The melt's height is fixed by an assumed volume for each oxide, which the added thickness mostly repeats.", "note": "This is one small glass. Its step scatters from glass to glass by 0.6 to 1.2 V, depending on the layer, so only the mean of many is a prediction. A state's shares are as the DFT code divides it among the atoms, and another division would give other shares.", "zero_of_the_shifts": "The blank only adds HfO₂ to HfO₂, which should shift nothing, yet its vacuum step lies 0.21 ± 0.05 V from that of the stack with no layer, for an unknown cause. So the zero of these shifts is unsure by about that much, and those from the blank were mostly more negative than the measured ones.", "threshold_shift_of_all_cells_V": {"mean": -0.385, "standard_error": 0.079, "cells": 124, "mean_from_the_stack_with_no_layer": -0.179}, "r2SCAN": {"vacuum_step_hafnia_less_silica_eV": -0.878, "slab_gap_eV": 0.905, "highest_filled_state_shares": {"O": 0.93, "Si": 0.0, "Hf": 0.07, "Ce": 0.0, "Ac": 0.0}, "lowest_empty_state_shares": {"O": 0.04, "Si": 0.0, "Hf": 0.0, "Ce": 0.96, "Ac": 0.0}, "threshold_shift_V": -0.345, "largest_force_left_eV_per_angstrom": 0.081, "dopants": {"Ac": {"effective_coordination_number": 5.98, "oxygen_bond_angstrom": 2.538, "share_of_its_oxygens_on_Si": 0.46, "share_of_its_oxygens_on_Hf": 0.62}, "Ce": {"effective_coordination_number": 4.08, "oxygen_bond_angstrom": 2.163, "share_of_its_oxygens_on_Si": 0.78, "share_of_its_oxygens_on_Hf": 0.33}}, "Si_O_Si_bridges": 44, "oxygens_on_one_Si": 9, "O_O_bonds": 0}, "structure_from_the_learned_potentials": {"cell_angstrom": [10.5, 10.5, 28.0], "elements": "O O Si O Si O Si O O O O Si O Si O O Si O O O O O O Si O O O O Si O O O Si Si Si O O Si O O Si O Si O O Si Si O O Si O Si Si O Si Si O O O O O O O O O O O Si O O Si Si Hf O O Hf O Hf Hf O O O O O O Hf O Hf O O O O O Hf Hf O Hf Hf O O Hf Hf O O Hf Hf Hf O O Hf O Hf O O O O O O Hf Hf O O O Hf O Hf O O O O O O O O O O O O Hf O O O Hf Hf O Ce Ce Ac O O O O O Ac O", "tags": "11100011000100101010111111001111011110100100110001010000101110011011010122222211221222221121222212211121121121211122221212121121112111112112112111111111111", "positions_angstrom": [[7.423, 3.038, 10.323], [4.108, 4.857, 10.006], [1.11, 6.535, 10.786], [10.055, 2.446, 9.005], [4.059, 4.326, 6.055], [10.076, 6.903, 7.847], [2.866, 7.671, 13.062], [7.696, 1.643, 12.476], [9.13, 8.247, 5.968], [6.52, 6.773, 7.81], [8.006, 0.011, 5.9], [4.802, 9.023, 10.835], [5.602, 4.932, 5.989], [1.937, 6.441, 5.747], [1.204, 7.817, 9.787], [5.473, 0.71, 6.638], [8.496, 6.482, 10.694], [7.048, 4.171, 8.042], [1.86, 8.432, 14.027], [9.766, 10.467, 7.753], [8.969, 0.52, 10.328], [5.417, 7.923, 9.792], [4.078, 10.114, 9.88], [3.204, 0.962, 9.58], [6.852, 5.572, 10.501], [9.612, 3.747, 17.937], [3.003, 5.303, 5.209], [2.064, 6.485, 7.372], [8.852, 0.567, 11.956], [6.278, 3.862, 12.659], [2.078, 3.181, 9.026], [7.872, 7.077, 12.17], [3.913, 1.186, 6.482], [7.264, 8.553, 12.641], [7.574, 4.433, 9.528], [4.78, 1.629, 13.396], [6.131, 9.33, 11.725], [9.46, 9.825, 6.263], [8.974, 5.228, 9.644], [7.665, 1.368, 8.095], [1.809, 9.397, 6.004], [8.14, 7.783, 9.734], [6.841, 5.403, 6.986], [6.835, 9.361, 8.014], [8.464, 9.647, 12.604], [0.941, 2.408, 9.834], [6.793, 7.977, 8.869], [0.389, 10.054, 5.479], [3.007, 0.001, 5.772], [3.669, 2.211, 12.422], [3.948, 2.685, 5.763], [2.86, 4.58, 9.013], [1.074, 7.456, 8.208], [0.328, 6.162, 5.442], [9.141, 1.09, 8.769], [9.542, 6.713, 6.32], [2.204, 1.695, 12.958], [3.537, 4.511, 7.536], [3.82, 1.936, 10.787], [3.573, 3.865, 12.659], [2.09, 6.546, 12.087], [3.166, 1.264, 7.927], [1.465, 8.93, 7.567], [1.63, 5.436, 9.717], [3.703, 8.456, 11.885], [2.218, 7.992, 5.242], [10.18, 1.125, 12.689], [7.548, 3.179, 11.929], [8.254, 5.712, 6.207], [1.596, 0.903, 9.929], [6.946, 0.243, 7.144], [0.736, 2.356, 12.75], [9.862, 8.748, 22.354], [2.858, 2.251, 20.785], [8.107, 4.655, 22.78], [8.111, 0.841, 21.265], [9.856, 2.253, 20.782], [4.609, 0.841, 21.268], [6.241, 2.058, 18.668], [4.559, 8.687, 18.499], [2.859, 7.499, 20.768], [1.11, 9.893, 22.786], [8.034, 1.21, 19.191], [8.113, 9.897, 22.786], [9.86, 4.972, 20.966], [6.361, 8.75, 22.358], [6.359, 10.226, 20.976], [1.112, 6.086, 21.248], [9.45, 8.874, 15.176], [6.778, 3.661, 17.53], [4.607, 9.896, 22.791], [2.16, 8.42, 17.055], [9.865, 7.499, 20.766], [2.861, 3.504, 22.366], [6.36, 3.508, 22.362], [8.108, 2.211, 22.737], [4.464, 10.237, 17.122], [9.858, 3.505, 22.364], [9.862, 10.226, 20.97], [4.699, 3.379, 18.946], [0.693, 8.064, 15.702], [8.32, 5.059, 17.225], [4.612, 2.209, 22.742], [8.245, 4.568, 15.241], [4.874, 4.776, 17.497], [1.11, 0.84, 21.264], [9.775, 1.902, 18.452], [0.771, 6.154, 14.903], [1.11, 7.45, 22.724], [9.829, 7.502, 18.68], [1.11, 4.649, 22.782], [2.941, 2.294, 18.551], [4.571, 0.888, 19.115], [6.411, 6.271, 16.991], [6.36, 4.972, 20.96], [8.113, 7.457, 22.719], [6.355, 2.252, 20.781], [2.862, 4.969, 20.968], [2.986, 7.308, 18.421], [8.111, 6.09, 21.246], [4.001, 6.713, 13.819], [4.612, 4.653, 22.782], [8.103, 6.204, 19.065], [2.86, 8.748, 22.356], [1.124, 1.392, 19.045], [5.32, 7.592, 15.46], [1.106, 2.206, 22.739], [2.796, 3.965, 17.425], [8.109, 8.759, 18.687], [3.12, 1.158, 16.95], [6.362, 7.502, 20.767], [3.804, 6.41, 16.667], [1.154, 6.585, 19.083], [4.301, 9.205, 15.454], [8.81, 4.074, 12.342], [9.091, 1.016, 16.784], [4.614, 7.456, 22.719], [6.035, 1.008, 16.898], [6.412, 7.662, 18.572], [2.86, 10.224, 20.972], [9.63, 6.597, 16.885], [4.71, 6.187, 19.105], [4.611, 6.088, 21.247], [8.538, 9.629, 16.761], [6.615, 8.101, 14.038], [4.89, 5.387, 11.838], [9.562, 5.387, 13.832], [6.388, 2.452, 14.875], [0.715, 3.064, 11.281], [10.316, 9.061, 17.561], [10.093, 6.49, 11.392], [0.536, 3.514, 13.869], [6.524, 8.804, 16.757], [2.59, 4.473, 15.036], [4.896, 4.08, 15.578]]}, "structure_after_r2SCAN": {"cell_angstrom": [10.5, 10.5, 28.0], "elements": "O O Si O Si O Si O O O O Si O Si O O Si O O O O O O Si O O O O Si O O O Si Si Si O O Si O O Si O Si O O Si Si O O Si O Si Si O Si Si O O O O O O O O O O O Si O O Si Si Hf O O Hf O Hf Hf O O O O O O Hf O Hf O O O O O Hf Hf O Hf Hf O O Hf Hf O O Hf Hf Hf O O Hf O Hf O O O O O O Hf Hf O O O Hf O Hf O O O O O O O O O O O O Hf O O O Hf Hf O Ce Ce Ac O O O O O Ac O", "tags": "11100011000100101010111111001111011110100100110001010000101110011011010122222211221222221121222212211121121121211122221212121121112111112112112111111111111", "positions_angstrom": [[7.425, 2.987, 10.272], [4.086, 4.859, 10.003], [1.118, 6.518, 10.755], [10.055, 2.446, 9.005], [4.059, 4.326, 6.055], [10.076, 6.903, 7.847], [2.881, 7.613, 13.007], [7.807, 1.601, 12.442], [9.13, 8.247, 5.968], [6.52, 6.773, 7.81], [8.006, 0.011, 5.9], [4.819, 9.002, 10.821], [5.602, 4.932, 5.989], [1.937, 6.441, 5.747], [1.219, 7.812, 9.783], [5.473, 0.71, 6.638], [8.514, 6.458, 10.652], [7.048, 4.171, 8.042], [1.861, 8.394, 13.939], [9.766, 10.467, 7.753], [8.998, 0.473, 10.301], [5.421, 7.894, 9.785], [4.087, 10.082, 9.864], [3.206, 0.921, 9.558], [6.857, 5.532, 10.469], [9.703, 3.538, 17.782], [3.003, 5.303, 5.209], [2.064, 6.485, 7.372], [8.923, 0.482, 11.924], [6.354, 3.807, 12.612], [2.064, 3.172, 8.995], [7.879, 7.018, 12.122], [3.913, 1.186, 6.482], [7.279, 8.491, 12.594], [7.596, 4.398, 9.512], [4.89, 1.494, 13.243], [6.165, 9.303, 11.687], [9.46, 9.825, 6.263], [8.985, 5.209, 9.604], [7.665, 1.368, 8.095], [1.809, 9.397, 6.004], [8.15, 7.769, 9.714], [6.841, 5.403, 6.986], [6.835, 9.361, 8.014], [8.5, 9.566, 12.558], [0.955, 2.375, 9.812], [6.793, 7.977, 8.869], [0.389, 10.054, 5.479], [3.007, 0.001, 5.772], [3.743, 2.134, 12.37], [3.948, 2.685, 5.763], [2.845, 4.566, 9.0], [1.074, 7.456, 8.208], [0.328, 6.162, 5.442], [9.141, 1.09, 8.769], [9.542, 6.713, 6.32], [2.281, 1.69, 12.983], [3.537, 4.511, 7.536], [3.819, 1.92, 10.728], [3.674, 3.795, 12.592], [2.116, 6.494, 12.03], [3.166, 1.264, 7.927], [1.465, 8.93, 7.567], [1.607, 5.415, 9.682], [3.729, 8.423, 11.864], [2.218, 7.992, 5.242], [10.284, 0.978, 12.643], [7.609, 3.116, 11.869], [8.254, 5.712, 6.207], [1.6, 0.868, 9.902], [6.946, 0.243, 7.144], [0.781, 2.258, 12.731], [9.965, 8.468, 22.176], [2.961, 1.971, 20.608], [8.21, 4.375, 22.603], [8.214, 0.561, 21.088], [9.96, 1.973, 20.605], [4.712, 0.561, 21.091], [6.373, 1.817, 18.51], [4.586, 8.42, 18.361], [2.962, 7.219, 20.591], [1.213, 9.613, 22.608], [8.158, 0.924, 19.0], [8.216, 9.617, 22.609], [9.964, 4.692, 20.789], [6.464, 8.47, 22.18], [6.462, 9.946, 20.799], [1.215, 5.807, 21.071], [9.339, 8.686, 15.106], [6.884, 3.429, 17.365], [4.71, 9.617, 22.614], [2.102, 8.089, 16.954], [9.968, 7.219, 20.589], [2.964, 3.224, 22.189], [6.463, 3.228, 22.184], [8.211, 1.931, 22.56], [4.639, 9.996, 17.014], [9.962, 3.226, 22.187], [9.965, 9.946, 20.793], [4.814, 3.106, 18.772], [0.656, 7.963, 15.578], [8.403, 4.848, 17.092], [4.714, 1.929, 22.565], [8.28, 4.404, 15.091], [4.964, 4.528, 17.352], [1.213, 0.56, 21.087], [9.893, 1.689, 18.29], [0.8, 6.088, 14.689], [1.213, 7.171, 22.547], [9.915, 7.291, 18.511], [1.214, 4.369, 22.605], [3.053, 2.032, 18.388], [4.719, 0.619, 18.948], [6.484, 6.051, 16.837], [6.463, 4.693, 20.783], [8.216, 7.177, 22.542], [6.458, 1.972, 20.604], [2.965, 4.69, 20.791], [3.03, 7.031, 18.276], [8.214, 5.81, 21.069], [4.014, 6.608, 13.713], [4.715, 4.374, 22.605], [8.206, 5.954, 18.894], [2.963, 8.468, 22.179], [1.233, 1.14, 18.85], [5.325, 7.372, 15.367], [1.209, 1.926, 22.562], [2.878, 3.747, 17.336], [8.156, 8.5, 18.55], [3.306, 0.932, 16.785], [6.465, 7.222, 20.59], [3.852, 6.163, 16.52], [1.21, 6.301, 18.933], [4.271, 8.947, 15.382], [8.874, 4.046, 12.184], [9.225, 0.87, 16.598], [4.717, 7.176, 22.542], [6.257, 0.729, 16.757], [6.46, 7.413, 18.438], [2.963, 9.944, 20.795], [9.724, 6.385, 16.71], [4.801, 5.925, 18.943], [4.714, 5.808, 21.07], [8.515, 9.517, 16.697], [6.586, 7.996, 13.949], [4.947, 5.314, 11.821], [9.596, 5.297, 13.727], [6.526, 2.3, 14.816], [0.758, 2.994, 11.279], [10.32, 8.916, 17.43], [10.102, 6.474, 11.352], [0.477, 3.398, 13.845], [6.508, 8.607, 16.665], [2.598, 4.332, 14.989], [4.944, 3.902, 15.427]]}, "run_times": ["melt and quench of 2 cells with the learned potential PET-MAD, 64 runs (155 atoms): 1,849 to 4,348 s each on 4 vCPUs (AMD EPYC, Intel Xeon).", "r²SCAN relaxation, 128 runs (155 atoms): 403 to 8,822 s each on 16 vCPUs (AMD EPYC, Intel Xeon).", "HSE06 single point, 4 runs (155 atoms): 722 to 1,228 s each on 16 vCPUs (AMD EPYC, Intel Xeon)."]}